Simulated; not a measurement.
{"formula": "NbTe4", "space_group": "P4/mcc", "property": "Seebeck coefficient against doping and temperature", "of": {"carriers": "holes"}, "method": {"name": "Boltzmann equation at a constant relaxation time, on r²SCAN's bands with spin–orbit coupling and without rVV10", "program": "The DFT code and BoltzTraP2 26.3.1", "known_error": "In our tests on six undoped semimetals at 300 K, it had the wrong sign in four, and missed the measured coefficients by 9 to 177 μV/K. In later tests with the DFT code on ScAs and WSi₂, whose bands overlap by over 1 eV, it had the right signs, and missed their small coefficients by up to 7 μV/K. Our only test on a doped crystal whose bands overlap by over 0.1 eV in r²SCAN was Cu₃SbSe₄, which is really a semiconductor, and there it missed measured coefficients by up to 340 μV/K."}, "notes": ["Each mass is that of one parabolic band with as many holes and the same conductivity or Seebeck coefficient. Those are of the holes alone, and count the undoped crystal's own among them.", "The values without an axis are for grains of all orientations side by side.", "While one sign of carrier conducts, the coefficient depends on how the relaxation time changes with energy, and not on its length. The second set of values has scattering in proportion to the density of states, which in doped crystals missed measurements by more, nearly always falling short, and sometimes had the wrong sign. Among undoped semimetals it had the measured sign in CoSi, NbP, NbAs, TaAs and ScAs, but on r²SCAN's bands not in Fe₂VAl.", "Doping only moves the Fermi level in the static crystal's bands, which is crude at 10²¹ per cm³. Phonon drag and polarons are left out, and whether the crystal can be so doped or so heated isn't calculated.", "The remaining notes are on the crystal's structure and ground state.", "A real form can lie above another if it is made at high pressure or temperature. DFT can also misrank two forms, as r²SCAN puts rutile above anatase, and hcp Co above bcc."], "caution": "Some of these results are doubtful; see the notes after them.", "structure": {"cell": {"a": 6.54, "c": 6.884}, "sites": [["Nb", "2a", 0, 0, 0.25], ["Te", "8m", 0.1424, 0.3258, 0]], "relaxed_in": "r²SCAN+rVV10", "starting_structure": "a calculated one from the Materials Project"}, "values": {"net_doping_per_cm3": [1e+18, 1e+19, 1e+20, 1e+21], "seebeck_coefficient_microvolt_per_K": {"300 K": [-9, -9, -9, -13], "600 K": [-16, -16, -17, -21], "900 K": [-20, -20, -21, -25]}, "seebeck_coefficient_with_scattering_by_density_of_states_microvolt_per_K": {"300 K": [-3, -3, -3, -10], "600 K": [-6, -6, -7, -10], "900 K": [-5, -5, -6, -10]}, "seebeck_coefficient_by_axis_microvolt_per_K": {"a": {"300 K": [-21, -21, -22, -27], "600 K": [-40, -40, -41, -44], "900 K": [-49, -49, -50, -50]}, "c": {"300 K": [0, 0, 0, -5], "600 K": [1, 1, 0, -8], "900 K": [3, 2, 1, -10]}}, "conductivity_over_relaxation_time_1e18_per_ohm_m_s": {"300 K": [100, 100, 100, 89], "600 K": [100, 100, 100, 89], "900 K": [100, 100, 99, 89]}, "conductivity_over_relaxation_time_by_axis_1e18_per_ohm_m_s": {"a": {"300 K": [66, 66, 64, 47], "600 K": [66, 65, 64, 48], "900 K": [65, 65, 64, 51]}, "c": {"300 K": [180, 180, 180, 170], "600 K": [180, 180, 180, 170], "900 K": [170, 170, 170, 170]}}, "undoped_seebeck_coefficient_microvolt_per_K": {"300 K": -9, "600 K": -16, "900 K": -20}, "undoped_seebeck_coefficient_with_scattering_by_density_of_states_microvolt_per_K": {"300 K": -3, "600 K": -6, "900 K": -5}, "undoped_seebeck_coefficient_by_axis_microvolt_per_K": {"a": {"300 K": -21, "600 K": -40, "900 K": -49}, "c": {"300 K": 0, "600 K": 1, "900 K": 3}}, "undoped_conductivity_over_relaxation_time_1e18_per_ohm_m_s": {"300 K": 100, "600 K": 100, "900 K": 100}, "undoped_conductivity_over_relaxation_time_by_axis_1e18_per_ohm_m_s": {"a": {"300 K": 66, "600 K": 66, "900 K": 65}, "c": {"300 K": 180, "600 K": 180, "900 K": 170}}, "undoped_carriers_of_each_sign_per_cm3": {"300 K": 1e+21, "600 K": 1.1e+21, "900 K": 1.1e+21}, "fermi_level_below_the_valence_band_top_eV": {"300 K": [0.4, 0.4, 0.41, 0.5], "600 K": [0.4, 0.4, 0.41, 0.5], "900 K": [0.41, 0.41, 0.42, 0.51]}, "conductivity_mass_in_electron_masses": {"300 K": [0.55, 0.55, 0.57, 0.75], "600 K": [0.58, 0.58, 0.6, 0.77], "900 K": [0.63, 0.63, 0.65, 0.81]}, "seebeck_mass_in_electron_masses": {"300 K": [0.32, 0.32, 0.31, 0.27], "600 K": [0.39, 0.39, 0.38, 0.32], "900 K": [0.44, 0.44, 0.43, 0.37]}, "overlap_of_these_bands_eV": 0.71}, "ground_state": {"method": "r²SCAN+rVV10", "program": "dft", "energy_above_hull_meV_per_atom": 18, "magnetic_order": "none"}, "notes_on_the_results": {"notes": ["The undoped crystal's own electrons and holes change the coefficient by 10 μV/K or more up to 10²¹ per cm³ at 300 K, up to 10²¹ at 600 K and up to 10²¹ at 900 K, and the second set's often at heavier doping and lower temperature too. Those values, of which some even have their sign reversed, hang on the overlap, and on giving electrons and holes the same relaxation time. r²SCAN can close a real gap. HSE06 gives these bands no gap.", "The bands have an overlap of 0.71 eV, against an overlap of 0.78 eV without spin–orbit coupling. A narrow gap or an overlap can change much with the method, and these results with it.", "Within 0.3 eV of their top, the valence bands have maxima at R (2 valleys) and at Z (one valley, 0.13 eV lower). Valleys with a barrier of under 15 meV between them count as one.", "BoltzTraP2 interpolated the bands from 621 k-points that symmetry leaves distinct, and misses further points in and around the overlap by about 4 meV.", "If the real crystal has a gap, even HSE06 may leave it too narrow or closed, since the structure was relaxed without one, which can move the bonds that set it.", "The undoped values hang on the overlap, and the coefficient above all on the assumption that electrons and holes have the same relaxation time.", "No doping that was calculated gives the coefficient the carriers' own sign, so they have no power factor.", "The remaining notes are on the crystal's structure and ground state.", "The crystal lies 18 meV per atom above another structure of this formula, one from the Materials Project in space group P4/ncc."]}, "run_times": {"this_property": ["r²SCAN single point, 2 runs (10 atoms): 5 s (36 k-points) and 16 s (320 k-points) on 4 vCPUs (AMD EPYC).", "r²SCAN single point with band energies (10 atoms, 150 k-points, bands at 98 k-points): 11 s on 16 vCPUs (AMD EPYC).", "r²SCAN+SOC single point with band energies, 6 runs (10 atoms, 192 k-points): from 20 s (bands at 24 k-points) to 59 s (bands at 119 k-points) on 16 vCPUs (AMD EPYC), summing to 4.5 min.", "BoltzTraP2, band interpolation and Boltzmann transport (10 atoms, 12 bands, 621 irreducible k-points): 12 s on 4 vCPUs (AMD EPYC).", "BoltzTraP2, band interpolation and search for valleys (10 atoms, 12 bands, 621 irreducible k-points): 9 s on 4 vCPUs (AMD EPYC).", "Together these used 77 vCPU-minutes."]}}